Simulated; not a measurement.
{"formula": "Ag2ZnO2", "space_group": "P4_32_12", "property": "refractive index and optical absorption", "method": {"name": "r²SCAN by independent particles, moved to HSE06's gap, without excitons, local fields, phonons or spin–orbit coupling", "program": "dft", "known_error": "In our tests on 54 crystals with direct gaps over 1.2 eV, it missed the refractive index measured below the gap by 3% on average, while Abbe numbers were about a quarter too high, and absorption near the edge was often only half the measured."}, "notes": ["The onsets share the error of HSE06's gap. In our tests on 80 compounds of Cu or Ag, HSE06 missed the measured gap by 0.35 eV on average, and was usually too narrow.", "The remaining notes are on the crystal's structure and ground state.", "r²SCAN puts Cu's and Ag's filled d levels too high, so such a compound's gap is typically 0.8 to 1.5 eV too narrow, and can close."], "caution": "Some of these results are doubtful; see the notes after them.", "structure": {"cell": {"a": 5.957, "c": 7.966}, "sites": [["Ag", "8b", 0.0033, 0.2549, 0.1238], ["Zn", "4a", 0.7873, 0.7873, 0], ["O", "8b", 0.118, 0.7553, 0.0434]], "relaxed_in": "r²SCAN", "starting_structure": "a guess, made by putting other elements into another crystal's structure, and relaxing or resizing it with learned potentials"}, "values": {"refractive_index_at_long_wavelengths": 2.47, "electronic_permittivity": 6.1, "refractive_index_at_589_nm": 2.73, "refractive_index_at_589_nm_by_polarisation": {"across c": 2.74, "along c": 2.71}, "birefringence_at_long_wavelengths": 0.004, "birefringence_at_589_nm": 0.033, "abbe_number": null, "onset_of_direct_absorption_at_1_per_μm_eV": 2.28, "onset_above_band_gap_eV": 0.97, "onset_of_direct_absorption_at_10_per_μm_eV": 2.9, "direct_absorption_at_589_nm_per_μm": 0.59, "efficiency_of_an_ideal_solar_cell_0.5_μm_thick_by_direct_absorption_percent": 12.1}, "ground_state": {"method": "r²SCAN", "program": "dft", "energy_above_hull_meV_per_atom": 12, "magnetic_order": "none"}, "notes_on_the_results": {"notes": ["Every transition is moved up by 0.78 eV, which makes the least direct gap 1.31 eV, as in HSE06. That is also its band gap.", "The transition across r²SCAN's least direct gap, at Γ, is forbidden or nearly so: its Kane energy 2|p|²/m is under 0.01 eV. The first transition at that point whose mean Kane energy is 1 eV or more lies 1.34 eV higher.", "Direct absorption that is under 1 per μm, but can still matter in a thick piece, begins at the least direct gap of 1.31 eV.", "Some polarisation reaches 1 per μm at 2.21 eV, and at 2.43 eV all of them do, a spread of 0.21 eV. By axis, it is first reached at 2.21 eV across c and 2.43 eV along c.", "Up to 8 eV, the mean ε₂, smoothed, has peaks of 10 at 4.0 eV and 6.8 at 4.8 eV.", "Light of 589 nm lies above the direct gap, so the index there is the real part of a complex one, which we haven't tested and which can change fast with the wavelength. The mean index rises by 0.2659 from 656 to 486 nm, for an Abbe number of 6.5, which doesn't count, since the crystal absorbs at or near those wavelengths.", "Sunlight (AM1.5G) offers 35.5 mA/cm² above the band gap of 1.31 eV, of which a film 500 nm thick on a mirror, with no reflection at its front, absorbs 13.3. With only the radiative loss of a perfect absorber with that gap, a film's efficiency would be 12.1%. That is as uncertain as the absorption near the edge.", "The shift exceeds the gap that it corrects, so the strength of the absorption near the edge is uncertain."]}, "run_times": {"this_property": ["HSE06 single point with band energies (20 atoms, 64 k-points, bands at 1 k-point): 1.8 min on 16 vCPUs (AMD EPYC).", "r²SCAN single point with independent-particle optics, 2 runs (20 atoms, 108 k-points): 63 s (1 k-point for the optics, 26 empty bands) and 9.7 min (61 empty bands) on 4 vCPUs (AMD EPYC).", "Together these used 71 vCPU-minutes."]}}